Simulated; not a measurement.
{"formula": "Co2Ga3", "space_group": "P-3m1", "property": "relaxed structure and formation energy", "method": {"name": "r²SCAN", "program": "dft", "known_error": "On magnetic metals in our tests, it missed measured formation enthalpies by 0.08 eV per atom and volumes by 2% on average. Its competing phases and elements may have used one too. Put on one zero, their energies agreed within 0.13 meV per atom in nine of ten, but about one magnetic run in fifty ended in another state."}, "notes": ["A learned potential took the relaxation's first steps, and DFT finished it. No distortion of lower symmetry was looked for, except any that an order of spins or orbitals brings, so the crystal may be unstable against one.", "The hull is built from a list of measured and predicted phases of these elements, in the same method. Most of those were relaxed by a learned potential and then loosely by DFT, which in a few left the potential's cell as it was.", "In our tests the cohesive energies of 22 transition metals missed by 0.4 eV per atom on average, and a compound carries its elements' errors in proportion.", "The states at the Fermi level are averaged over about 0.1 eV.", "A label such as Ga1 counts that element's sites, in the structure's order.", "The formation energy is relative to ferromagnetic fcc Co (lower in r²SCAN than its usual form) and α-Ga.", "Our list of phases has no other structure of this formula, so none was compared.", "r²SCAN puts the magnetic metals Cr, Fe and Co too low in energy beside many of their compounds, so one that has been made can seem unstable, most of all where that element is among its competing phases. In our tests, the formation energies of CoSb, Co₂P, Zr₂Co, HfCo₂, FeGe, FeSi and Cr₃Si lay about 0.1 to 0.2 eV per atom above measured ones, but those of Pt's alloys with Cr or Fe (CrPt₃, FePt, FePt₃ and Fe₃Pt) lay about as far below.", "r²SCAN can give a metal moments that are too large, or that the real one lacks, and can choose the wrong order."], "caution": "Some of these results are doubtful; see the notes after them.", "values": {"formation_energy_eV_per_atom": -0.164, "energy_above_hull_meV_per_atom": 33, "cohesive_energy_eV_per_atom": 3.76, "band_gap_eV": 0.0, "states_at_fermi_level_per_eV_per_atom": 0.62, "unenhanced_sommerfeld_coefficient_mJ_per_K2_per_mol_of_atoms": 1.47, "density_g_per_cm3": 8.06, "volume_Å3_per_atom": 13.48, "magnetic_order": "ferromagnetic", "kind_of_order_is_decided_in_this_method": false, "net_moment_μB_per_formula_unit": 1.31, "dimensions_of_bonding": 3, "is_polar": false, "nearest_neighbours_Å": {"Co–Ga": 2.4}, "neighbours": {"Co": "8 Ga (3 at 2.40, 2 at 2.43 and 3 at 2.56 Å) and 3 Co at 2.66 Å", "Ga1": "6 Co at 2.40 Å and 6 Ga at 2.91 Å", "Ga2": "5 Co (2 at 2.43 and 3 at 2.56 Å) and 6 Ga (3 at 2.66 and 3 at 2.91 Å)"}, "lowest_mixture_of_other_formulas": [{"formula": "CoGa2", "space_group": "P4/mmm", "share_of_atoms": 0.6, "formation_energy_eV_per_atom": -0.204, "structure_is_by_analogy": true}, {"formula": "CoGa", "space_group": "Pm-3m", "share_of_atoms": 0.4, "formation_energy_eV_per_atom": -0.189, "structure_is_from": "the Materials Project"}], "energy_above_that_mixture_meV_per_atom": 33}, "structure": {"cell": {"a": 4.003, "c": 4.856}, "sites": [["Co", "2d", "1/3", "2/3", 0.1361], ["Ga", "1a", 0, 0, 0], ["Ga", "2d", "1/3", "2/3", 0.6363]], "relaxed_in": "r²SCAN", "before_relaxation": {"source": "a calculated one from the Alexandria database", "space_group": "P-3m1", "cell": {"a": 4.037, "c": 4.909}, "sites": [["Co", "2d", "1/3", "2/3", 0.1385], ["Ga", "1a", 0, 0, 0], ["Ga", "2d", "1/3", "2/3", 0.6378]]}}, "notes_on_the_results": {"notes": ["The relaxed crystal is itself among the listed phases, one built by analogy with a form of Ni₂Ga₃.", "The magnetic order is undecided, since the lowest states are too close to rank with confidence."]}, "run_times": {"relaxation_and_ground_state": ["The learned potential PET-OMat, first guess at the structure, which DFT may not use (5 atoms): 6 s on 4 vCPUs (Intel Xeon).", "r²SCAN single point, 13 runs: from 5 s (5 atoms, 800 k-points, light settings) to 89 s (10 atoms, 400 k-points, spin-polarised, light settings) on 4 vCPUs, summing to 5.2 min.", "r²SCAN single point (20 atoms, 288 k-points, spin-polarised, light settings): 22 s on 16 vCPUs (AMD EPYC).", "r²SCAN relaxation, 2 runs (spin-polarised): 11 s (5 atoms, 486 k-points, 6 steps) and 84 s (10 atoms, 735 k-points, 4 steps) on 4 vCPUs.", "r²SCAN single point (5 atoms, 800 k-points, spin-polarised, light settings): 70 s on 4 vCPUs (AMD EPYC 9R45).", "r²SCAN single point with band energies (5 atoms, 1,470 k-points, bands at 376 k-points, spin-polarised): 24 s on 4 vCPUs (Intel Xeon 6975P-C).", "Together these used 40 vCPU-minutes."]}}